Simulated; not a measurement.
{"formula": "Ba12Sb5P2", "space_group": "C2/m", "property": "relaxed structure and formation energy", "method": {"name": "r²SCAN+rVV10", "program": "dft", "known_error": "On compounds with a large volume per atom in our tests, it missed measured formation enthalpies by 0.06 eV per atom and volumes by 1.7% on average. Its competing phases and elements may have used any of our builds. Put on one zero, their energies agreed within 0.13 meV per atom in nine of ten, but about one magnetic run in fifty ended in another state."}, "notes": ["A learned potential took the relaxation's first steps, and DFT finished it. No distortion of lower symmetry was looked for, except any that an order of spins or orbitals brings, so the crystal may be unstable against one.", "The values with spin–orbit coupling rest on a further run, with no atom moved and the spins started along c. All the others leave it out.", "The hull is built from a list of measured and predicted phases of these elements, in the same method. Most of those were relaxed by a learned potential and then loosely by DFT, which in a few left the potential's cell as it was.", "The states at the Fermi level are averaged over about 0.1 eV.", "A label such as Ba1 counts that element's sites, in the structure's order.", "The formation energy is relative to bcc Ba, rhombohedral Sb and black P (measured enthalpies usually start from red P or else from white P, which lies higher).", "Our list of phases has no other structure of this formula, so none was compared."], "caution": "Some of these results are doubtful; see the notes after them.", "structure": {"cell": {"a": 18.908, "b": 8.967, "c": 11.115, "beta": 106.35}, "sites": [["Ba", "4i", 0.022, 0, 0.3182], ["Ba", "4i", 0.4979, 0, 0.2943], ["Ba", "8j", 0.1484, 0.2536, 0.0709], ["Ba", "8j", 0.1747, 0.2735, 0.5899], ["Sb", "2a", 0, 0, 0], ["Sb", "4i", 0.3032, 0, 0.1414], ["Sb", "4i", 0.3129, 0, 0.6697], ["P", "4h", 0, 0.2503, 0.5]], "relaxed_in": "r²SCAN+rVV10", "before_relaxation": {"source": "a calculated one from the Alexandria database", "space_group": "C2/m", "cell": {"a": 19.115, "b": 9.081, "c": 11.205, "beta": 106.45}, "sites": [["Ba", "4i", 0.0187, 0, 0.3162], ["Ba", "4i", 0.4986, 0, 0.2971], ["Ba", "8j", 0.1483, 0.2535, 0.0705], ["Ba", "8j", 0.1731, 0.2722, 0.591], ["Sb", "2a", 0, 0, 0], ["Sb", "4i", 0.3033, 0, 0.1418], ["Sb", "4i", 0.3121, 0, 0.6675], ["P", "4h", 0, 0.2484, 0.5]]}}, "values": {"formation_energy_eV_per_atom": -1.134, "energy_above_hull_meV_per_atom": 101, "cohesive_energy_eV_per_atom": 3.65, "band_gap_eV": 0.0, "states_at_fermi_level_per_eV_per_atom": 0.17, "unenhanced_sommerfeld_coefficient_mJ_per_K2_per_mol_of_atoms": 0.41, "density_g_per_cm3": 4.26, "volume_Å3_per_atom": 47.59, "magnetic_order": "ferromagnetic", "kind_of_order_is_decided_in_this_method": false, "net_moment_μB_per_formula_unit": 2.69, "formation_energy_with_spin_orbit_eV_per_atom": -1.136, "band_gap_with_spin_orbit_eV": 0.0, "states_at_fermi_level_with_spin_orbit_per_eV_per_atom": 0.18, "dimensions_of_bonding": 3, "is_polar": false, "nearest_neighbours_Å": {"Ba–P": 3.12, "Ba–Sb": 3.44}, "neighbours": {"Ba1": "2 P at 3.12 Å (92° apart) and 1 Sb at 3.44 Å", "Ba2": "2 P at 3.19 Å and 2 Sb at 3.49 and 3.59 Å [BaP₂Sb₂, with angles of 89, 96, 98 and 159°]", "Ba3": "4 Sb (1 at 3.52, 2 at 3.54 and 1 at 3.62 Å) and 1 Ba at 4.29 Å", "Ba4": "1 P at 3.18 Å, 3 Sb (1 at 3.51, 1 at 3.54 and 1 at 3.59 Å) and 6 Ba at 3.94 to 4.46 Å", "Sb1": "6 Ba (2 at 3.44 and 4 at 3.52 Å) [octahedron, angles 80 to 100°]", "Sb2": "7 Ba (4 at 3.54, 1 at 3.59 and 2 at 3.62 Å)", "Sb3": "7 Ba at 3.49 to 3.59 Å", "P": "6 Ba (2 at 3.12, 2 at 3.18 and 2 at 3.19 Å) [PBa₆ octahedron, angles 86 to 99°]"}, "lowest_mixture_of_other_formulas": [{"formula": "Ba5Sb2P", "space_group": "Pnma", "share_of_atoms": 0.842, "formation_energy_eV_per_atom": -1.256, "structure_is_by_analogy": true}, {"formula": "Ba5Sb3", "space_group": "P6_3/mcm", "share_of_atoms": 0.14, "formation_energy_eV_per_atom": -1.262, "structure_is_from": "the Materials Project"}, {"formula": "Ba", "share_of_atoms": 0.018}], "energy_above_that_mixture_meV_per_atom": 101}, "notes_on_the_results": {"notes": ["The magnetic order is undecided, since the lowest states are too close to rank with confidence. DFT often gives a metal weak moments that the real one lacks, so this one's may not be real.", "It has no gap, as the valence and conduction bands overlap, by at least 0.47 eV.", "With spin–orbit coupling it has no gap, as the valence and conduction bands, of both spins together, overlap by at least 0.40 eV. Without it there is none, as they overlap by at least 0.40 eV. The two overlaps come from different k-points, so a change in them needn't all be the coupling's."]}, "run_times": {"relaxation_and_ground_state": ["The learned potential PET-MAD, first guess at the structure, which DFT may not use (19 atoms): 10 s on 4 vCPUs (Intel Xeon).", "r²SCAN+rVV10 single point, 12 runs (19 atoms): from 19 s (15 k-points, spin-polarised) to 1.8 min (48 k-points, spin-polarised, light settings) on 16 vCPUs (Intel Xeon), summing to 9.4 min.", "r²SCAN+rVV10 relaxation, 6 runs (19 atoms): from 48 s (48 k-points, spin-polarised, 2 steps) to 2.0 min (48 k-points, spin-polarised, 8 steps) on 16 vCPUs (Intel Xeon), summing to 7.3 min.", "r²SCAN+rVV10 single point with band energies, 3 runs (19 atoms, 120 k-points, spin-polarised): from 1.7 min (bands at 27 k-points) to 3.6 min (bands at 15 k-points) on 16 vCPUs (Intel Xeon), summing to 7.7 min.", "r²SCAN+rVV10 single point with density of states (19 atoms, 30 k-points, 240-point k-mesh for the density of states, spin-polarised): 88 s on 16 vCPUs (Intel Xeon).", "r²SCAN+rVV10+SOC single point with density of states (19 atoms, 30 k-points, 240-point k-mesh for the density of states): 2.8 min on 16 vCPUs (Intel Xeon).", "r²SCAN+rVV10+SOC single point with band energies (19 atoms, 30 k-points, bands at 16 k-points): 84 s on 16 vCPUs (AMD EPYC).", "Together these used 8.0 vCPU-hours."]}}